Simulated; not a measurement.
{"subject": "Diffusion of one Os adatom on monolayer 1T-PtSe₂", "series": ["Adatoms on monolayer 1T-PtSe₂, in which the adatom changes", "Os adatoms on free-standing monolayers, in which the monolayer changes"], "substrate": "The cell has Pt₁₆Se₃₂ and one adatom, in 14.74 × 14.74 Å at 60°, and is 18.2 Å high. The sheet is free-standing, with no atom held, and its unstrained r²SCAN+rVV10 lattice constant is 3.684 Å. The clean slab was relaxed in each semilocal method, also from one random shake, which found nothing lower by over 0.02 eV.", "method": {"r²SCAN+rVV10": "Plane-wave PAW in the DFT code, with a cutoff of 570 eV (the middle of a smooth one), 2 × 2 k-points centred on Γ, Gaussian smearing of 0.01 eV extrapolated to zero, and a dipole correction. Spin is collinear, with a free moment. Each site and saddle is converged to 0.03 eV/Å on DFT's own forces, and each saddle's DFT curvature along its path is negative or nearly zero, unless a doubt says otherwise. Forces had an SCF tolerance of 1e-6 eV an atom, which is looser than the default. Each energy had the default, and the program's search for lower electronic states.", "rev-vdW-DF2": "Converged in the same way at its own lattice constant (+0.9%), with a cutoff of 420 eV. Its points began at r²SCAN+rVV10's, and it had no search of its own for other sites or paths.", "PBEsol": "Converged in the same way at its own lattice constant (+0.4%), with a cutoff of 420 eV. Its points began at r²SCAN+rVV10's, and it had no search of its own for other sites or paths.", "HSE06+D3(BJ)": "Single points on r²SCAN+rVV10's structures, at 420 eV, with the search for lower electronic states. D3 has its published weights, under which its coefficients can jump along a path, so the barriers are HSE06's without it. Only each route's highest saddle was repeated.", "search": "The learned potential PET-MAD-S v1.6.0 and then PET-OMat-S v1.0.0, corrected to this case's 86 r²SCAN+rVV10 points, proposed the structures. From 8 unlike places it found 4 sites and traced 5 paths between sites. Exchange with the surface's atoms isn't covered. Every energy here is DFT's, but which sites a saddle joins, and the stability of each point in other directions, rest on that corrected potential.", "left_out": "The energies have no zero-point or thermal part, and no spin–orbit coupling. The cell is neutral, and the surface has no defects but those named."}, "known_errors": ["Against 87 measured barriers on flat faces, mostly of metals, r²SCAN+rVV10's median error is 26% (0.08 eV), more often too high than too low, which misses our mark of 20%. Between cases that share an adatom or a substrate and differ by over 0.1 eV, it has the right order in 169 of 186 pairs, with a mean error of 47% of the mean difference. The measurements have errors too, and those of different laboratories sometimes differ severalfold. Only 9 of them aren't on metals (Ge(001), Si(001), TiO2(110), graphene), and there the median error is 31% (0.09 eV), or 26% in PBEsol.", "Against 26 measured adsorption energies of metal atoms, nearly all on metals, r²SCAN+rVV10's median error is 26% (0.53 eV; always guessing the measured median gives 15%), and it binds too strongly in 21. That misses our mark of 10%.", "A harder search from other starts, begun on another potential, was made for 10 random cases of this sort. It changed 1 of 8 barriers by over 0.03 eV (+0.03 eV), and 1 more had a value in only one of the searches. Rearranged structures are only met by chance, and it met one over 0.1 eV below the usual search's lowest in none of those cases. In one its lowest site was 0.4 eV (15%) higher.", "In 5 random cases on sheets, a wider cell changed barriers by a mean of 0.01 eV (2% of their mean size) and at most 0.02 eV, and adsorption energies by a mean of 0.03 eV (1% of their mean size) and at most 0.08 eV. In 1 case the larger cell gave no barrier."], "meanings": "An adsorption energy is from the clean slab and the free atom, and is negative where the atom binds. A barrier for hopping is the highest saddle on the lowest route that was found from the adatom's lowest site to a copy of it, less that site's energy. A structure counts as rearranged, and not as a site, if an atom of the slab has left its place, or if the adatom lies over 2 Å below where it would touch the slab from above (by covalent radii).", "doubts": ["Some of these results are doubtful; see the notes after them."], "energies_eV": {"barrier for hopping, in the easiest direction": {"r²SCAN+rVV10": 1.147, "rev-vdW-DF2": 1.254, "PBEsol": 1.293, "HSE06": 1.054}, "adsorption energy": {"r²SCAN+rVV10": -3.363, "rev-vdW-DF2": -3.768, "PBEsol": -4.305, "HSE06+D3(BJ)": -3.023}, "adsorption energy in the rearranged structure": {"r²SCAN+rVV10": -5.377}}, "agreement_between_methods": ["The barrier for hopping spans 0.239 eV among these 4 methods, or 20% of their mean size.", "The adsorption energy spans 1.282 eV among these 4 methods, or 35% of their mean size.", "They agree on the sign of each energy that more than one of them gives."], "routes_in_r²SCAN+rVV10": {"barrier for hopping, in the easiest direction": "Routes of this height span the whole plane. On the corrected potential one of them has 3 moves, of 0.4, 0.4 and 3.1 Å, and advances by (1.8, 3.2) Å."}, "sites_and_saddles_in_r²SCAN+rVV10": {"lowest site": {"place": "0.3 Å from the site above Pt", "nearest_neighbours_A": "1 Se at 2.30, 2 Se at 2.43, 1 Pt at 2.62", "height_over_the_clean_slab's_outermost_atom_A": 0.98, "most_displaced_atom_of_the_slab": "Se, by 0.60 Å", "adatom's_Bader_charge_e": 0.26, "adatom's_Hirshfeld_moment_muB": 1.22, "cell's_moment_muB": 2.0, "highest_filled_and_lowest_empty_level_at_the_sampled_k_points_from_the_vacuum_eV": {"r²SCAN+rVV10": [-5.04, -4.73], "HSE06+D3(BJ)": [-5.16, -4.5]}, "atoms_around_the_adatom_A": "Os 0.00 0.00 0.00; Se 1.94 1.12 -0.55; Se -2.06 0.85 -0.96; Se -0.30 -2.21 -0.96; Pt -0.48 -0.27 -2.56; Pt 3.42 -0.14 -2.20; Pt 1.59 3.03 -2.20; Se 1.60 -1.18 -3.57; Se -0.22 1.98 -3.57"}, "saddle of the hop": {"energy_over_the_lowest_site_eV": 1.147, "place": "0.5 Å from the site above a chalcogen of the lower plane", "nearest_neighbours_A": "2 Se at 2.34, 1 Se at 2.76", "height_over_the_clean_slab's_outermost_atom_A": 1.4, "most_displaced_atom_of_the_slab": "Se, by 0.20 Å", "adatom's_Bader_charge_e": 0.24, "adatom's_Hirshfeld_moment_muB": 1.94, "cell's_moment_muB": 2.5, "adatom's_rough_share_of_the_motion_along_the_path": 0.7, "atoms_around_the_adatom_A": "Os 0.00 0.00 0.00; Se -1.32 -1.39 -1.34; Se 0.55 1.84 -1.34; Se 2.10 -1.21 -1.32; Pt -1.41 0.81 -2.65; Pt 2.28 0.83 -2.76; Pt 0.42 -2.39 -2.76; Se -3.26 1.88 -1.35; Se 0.40 -0.23 -4.05"}, "other site 1": {"energy_over_the_lowest_site_eV": 0.353, "place": "the site above Pt", "nearest_neighbours_A": "2 Se at 2.37, 1 Se at 2.38, 1 Pt at 2.78", "height_over_the_clean_slab's_outermost_atom_A": 1.21, "most_displaced_atom_of_the_slab": "Pt, by 0.25 Å", "adatom's_Bader_charge_e": 0.24, "adatom's_Hirshfeld_moment_muB": 1.81, "cell's_moment_muB": 2.5, "atoms_around_the_adatom_A": "Os 0.00 0.00 0.00; Se 1.78 1.02 -1.18; Se -1.78 1.02 -1.18; Se 0.00 -2.06 -1.20; Pt 0.00 -0.01 -2.78; Se 0.00 4.28 -1.20; Se 3.71 -2.15 -1.20; Se -3.71 -2.15 -1.20; Pt 1.82 3.21 -2.52; Pt -1.82 3.21 -2.52; Pt 3.70 -0.04 -2.53; Pt -3.70 -0.04 -2.53; Pt 1.88 -3.19 -2.53; Pt -1.88 -3.19 -2.53"}, "other site 2": {"energy_over_the_lowest_site_eV": 1.124, "place": "the site above a chalcogen of the lower plane", "nearest_neighbours_A": "3 Se at 2.36", "height_over_the_clean_slab's_outermost_atom_A": 1.59, "most_displaced_atom_of_the_slab": "Se, by 0.30 Å", "adatom's_Bader_charge_e": 0.21, "adatom's_Hirshfeld_moment_muB": 0.0, "highest_filled_and_lowest_empty_level_at_the_sampled_k_points_from_the_vacuum_eV": {"r²SCAN+rVV10": [-5.02, -4.59]}, "atoms_around_the_adatom_A": "Os 0.00 0.00 0.00; Se 1.65 -0.95 -1.40; Se 0.00 1.91 -1.39; Se -1.66 -0.95 -1.39; Pt -0.01 -2.13 -2.87; Pt 1.84 1.07 -2.87; Pt -1.85 1.07 -2.87; Se -0.01 0.00 -4.19"}, "rearranged structure": {"energy_over_the_lowest_site_eV": -2.014, "nearest_neighbours_A": "1 Se at 2.21, 3 Pt at 2.48", "height_over_the_clean_slab's_outermost_atom_A": -0.17, "most_displaced_atom_of_the_slab": "Se, by 2.04 Å, with its neighbours 1 Os at 2.21 Å", "adatom's_Bader_charge_e": 0.53, "adatom's_Hirshfeld_moment_muB": 1.29, "cell's_moment_muB": 2.0, "highest_filled_and_lowest_empty_level_at_the_sampled_k_points_from_the_vacuum_eV": {"r²SCAN+rVV10": [-5.59, -4.57]}, "atoms_around_the_adatom_A": "Os 0.00 0.00 0.00; Se 0.00 0.00 2.21; Pt 0.00 2.18 -1.18; Pt 1.88 -1.09 -1.18; Pt -1.88 -1.09 -1.18; Se 1.84 1.06 -2.49; Se -1.84 1.06 -2.49; Se 0.00 -2.12 -2.49; Se -3.71 -0.01 0.14; Se -1.86 -3.20 0.14; Se -1.84 3.22 0.14; Se 3.71 -0.01 0.14; Se 1.84 3.22 0.14; Se 1.86 -3.20 0.14"}}, "clean_surface": {"band_edges_on_a_Γ_centred_3x3_mesh_from_the_vacuum_eV": {"r²SCAN+rVV10": [-5.95, -4.36], "HSE06+D3(BJ)": [-6.08, -4.12]}, "the_same_at_the_k_points_of_the_adatom's_runs,_which_can_miss_the_edges": {"r²SCAN+rVV10": [-5.95, -4.35], "HSE06+D3(BJ)": [-6.08, -4.12]}}, "free_atom": {"moment_muB": {"r²SCAN+rVV10": 4.0, "rev-vdW-DF2": 4.0, "PBEsol": 4.0, "HSE06+D3(BJ)": 4.0}}, "notes_on_the_results": {"doubts": ["The search met a structure in which the atom has gone beneath the surface, or displaced or reacted with its atoms, and which is 2.01 eV lower in r²SCAN+rVV10. So any barriers are those of a metastable adatom, and the barrier to that structure, which wasn't calculated, may be lower.", "In r²SCAN+rVV10 a path between sites that is lower than the hop leads down into a rearranged structure, on the corrected potential. It wasn't counted as a hop, so the atom may well sink or react before it hops, and no rates are given.", "In r²SCAN+rVV10 the saddle of the hop and other site 1 have partly filled or nearly touching levels, so the energy and moment there may depend on the cell and the k-mesh, and no polaron was sought.", "In HSE06+D3(BJ) the saddle of the hop has partly filled or nearly touching levels, so the energy and moment there may depend on the cell and the k-mesh, and no polaron was sought.", "In rev-vdW-DF2 and PBEsol the spin differs between a site and its saddle. The barrier assumes that it changes freely, and a crossing of the two states elsewhere on the path could lie higher.", "The methods give the adatom unlike spins at its lowest site, with 1.2 μB in r²SCAN+rVV10, 0.0 μB in rev-vdW-DF2, 0.0 μB in PBEsol and 1.5 μB in HSE06+D3(BJ)."]}, "run_times": ["r²SCAN+rVV10 scan of a sheet's lattice constant in the DFT code (3 atoms): 21 s on 8 vCPUs (AMD EPYC).", "r²SCAN+rVV10 relaxation of a clean slab (48 atoms): 189 s on 16 vCPUs (AMD EPYC).", "search for sites and paths on the learned potential PET-MAD-S v1.6.0 (49 atoms): 137 s on 8 vCPUs (Intel Xeon).", "r²SCAN+rVV10 single points that steer the search in the DFT code, 8 runs (49 atoms): 19 to 41 s each on one H100.", "search for sites and paths on the learned potential PET-OMat-S v1.0.0, corrected to the DFT points so far, 7 runs (49 atoms): 290 to 1,152 s each on 8 vCPUs (AMD EPYC, Intel Xeon).", "r²SCAN+rVV10 points that settle a minimum, and its search for lower states, in the DFT code, 4 runs (49 atoms): 32 to 103 s each on one H100.", "r²SCAN+rVV10 points that settle a saddle, and its search for lower states, in the DFT code, 6 runs (49 atoms): 54 to 544 s each on one H100.", "r²SCAN+rVV10 single point of a clean slab, with the search for lower states, in the DFT code (48 atoms): 529 s on 16 vCPUs (Intel Xeon).", "r²SCAN+rVV10 states of a free atom in the DFT code (1 atoms): 363 s on 8 vCPUs (AMD EPYC).", "r²SCAN+rVV10 single point of a clean slab, for its band edges, in the DFT code (48 atoms): 19 s on 32 vCPUs (Intel Xeon).", "r²SCAN+rVV10 single points for the adatom's vibrations in the DFT code, 2 runs (49 atoms): 30 to 43 s each on one H100.", "rev-vdW-DF2 scan of a sheet's lattice constant in the DFT code (3 atoms): 20 s on 8 vCPUs (AMD EPYC).", "rev-vdW-DF2 relaxation of a clean slab, 2 runs (48 atoms): 35 to 145 s each on 16 vCPUs (Intel Xeon, Intel Xeon Platinum 8488C).", "rev-vdW-DF2 single point of a clean slab, with the search for lower states, in the DFT code (48 atoms): 95 s on 16 vCPUs (Intel Xeon).", "rev-vdW-DF2 states of a free atom in the DFT code (1 atoms): 43 s on 8 vCPUs (AMD EPYC).", "rev-vdW-DF2 points that settle a minimum, and its search for lower states, in the DFT code (49 atoms): 38 s on one H100.", "rev-vdW-DF2 points that settle a saddle, and its search for lower states, in the DFT code (49 atoms): 49 s on one H100.", "PBEsol scan of a sheet's lattice constant in the DFT code (3 atoms): 13 s on 8 vCPUs (AMD EPYC).", "PBEsol relaxation of a clean slab, 2 runs (48 atoms): 21 to 378 s each on 16 vCPUs (AMD EPYC, Intel Xeon).", "PBEsol single point of a clean slab, with the search for lower states, in the DFT code (48 atoms): 104 s on 16 vCPUs (Intel Xeon).", "PBEsol states of a free atom in the DFT code (1 atoms): 23 s on 8 vCPUs (AMD EPYC).", "PBEsol points that settle a minimum, and its search for lower states, in the DFT code (49 atoms): 45 s on one H100.", "PBEsol points that settle a saddle, and its search for lower states, in the DFT code (49 atoms): 68 s on one H100.", "HSE06+D3(BJ) single point of a clean slab, with the search for lower states, in the DFT code (48 atoms): 36 s on one H100.", "HSE06+D3(BJ) states of a free atom in the DFT code (1 atoms): 183 s on 8 vCPUs (Intel Xeon).", "HSE06+D3(BJ) single point of a clean slab, for its band edges, in the DFT code (48 atoms): 9 s on one H100.", "HSE06+D3(BJ) single points, with the search for lower states, in the DFT code (49 atoms): 113 s on one H100."]}